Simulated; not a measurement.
{"formula": "Ca6ZrSe8", "space_group": "Fm-3m", "property": "surface energy and band edges", "of": {"face": "(1 0 0)", "terminations": ["Ca2ZrSe4, with Se at 2.73 Å beneath it as cut", "Se, with Ca4Se2 at 0.20 Å beneath it as cut"]}, "method": {"name": "r²SCAN+rVV10 on a slab, with HSE06 for the band edges that are marked so", "program": "dft", "known_error": "In our tests on ten faces, ionisation energies were on average 0.4 eV off in HSE06 and 0.8 in r²SCAN, and up to 1.1 and 1.7 too low (MgO), and seven faces' affinities 0.3 and 0.4 eV off on average, and up to 0.9 and 1.2; the surface energy is untested."}, "notes": ["The cut breaks 8.7 Ca–Se (2.93 to 2.94 Å) and 1.5 Zr–Se (2.73 Å) bonds per nm², for the two new faces together.", "The slab's two sides differ, so its energy and stress are their means, and any pair of numbers is in the order of the terminations.", "The slab is bare and stoichiometric. A learned potential (PET-OMat) chose its cut and starting positions, from which r²SCAN+rVV10 relaxed it, with its middle held. A reconstruction may have been missed.", "The remaining notes are on the crystal's structure and ground state.", "The gap in r²SCAN+rVV10 is typically 20 to 30% too narrow, by our tests."], "values": {"mean_surface_energy_J_per_m2": 0.54, "ionisation_energy_eV": [5.44, 5.11], "electron_affinity_eV": [3.46, 3.13], "ionisation_energy_hse06_eV": [5.69, 5.36], "electron_affinity_hse06_eV": [3.19, 2.86], "mean_tensile_surface_stress_averaged_over_directions_N_per_m": 0.7, "outer_atoms_move_out_from_slab_middle_A": [{"Ca": -0.03, "Zr": -0.41, "Se": 0.01}, {"Se": 0.19}]}, "structure": {"cell": {"a": 11.72}, "sites": [["Ca", "24d", 0, 0.25, 0.25], ["Zr", "4a", 0, 0, 0], ["Se", "8c", 0.25, 0.25, 0.25], ["Se", "24e", 0.2331, 0, 0]], "relaxed_in": "r²SCAN+rVV10", "starting_structure": "a calculated one, made by putting other elements into a structure from the Materials Project or the Crystallography Open Database and relaxing it with the learned potential PET-OMat", "slab": {"atoms": 45, "thickness_A": 17.6, "surface_cell": {"a": 8.29, "b": 8.29, "gamma": 90.0}}}, "ground_state": {"method": "r²SCAN+rVV10", "program": "dft", "energy_above_hull_meV_per_atom": 12, "magnetic_order": "none"}, "run_times": {"this_property": ["The learned potential PET-OMat, first guess at the structure, which DFT may not use (15 atoms): 9 s on 4 vCPUs (AMD EPYC).", "The learned potential PET-OMat, screening and relaxations of candidate slabs, 4 runs (at most 128 atoms): from 68 s (1 face) to 2.1 min (7 faces) on 16 vCPUs, summing to 6.5 min.", "r²SCAN+rVV10 single point, 18 runs: from 12 s (45 atoms, 9 k-points, cell with vacuum) to 5.9 min (75 atoms, 28 k-points, cell with vacuum) on 16 vCPUs, summing to 25 min.", "r²SCAN+rVV10 single point, 6 runs: from 13 s (15 atoms, 36 k-points) to 42 s (30 atoms, 9 k-points, cell with vacuum) on 4 vCPUs (Intel Xeon), summing to 3.0 min.", "r²SCAN+rVV10 relaxation in a fixed cell, 8 runs (4 k-points, cell with vacuum): from 17 s (30 atoms, 4 steps) to 2.5 min (90 atoms, 6 steps) on 16 vCPUs, summing to 7.4 min.", "r²SCAN+rVV10 single point with band energies, 4 runs (cell with vacuum): from 31 s (45 atoms, 9 k-points, bands at 10 k-points) to 5.0 min (90 atoms, 4 k-points, bands at 10 k-points) on 16 vCPUs, summing to 11 min.", "r²SCAN+rVV10 single point with band energies, 2 runs (15 atoms, bands at 1 k-point): 8 s (3×3×3 k-mesh) and 12 s (16 k-points) on 4 vCPUs (Intel Xeon).", "HSE06 single point, 5 runs: from 21 s (15 atoms, 3×3×3 k-mesh) to 3.3 min (60 atoms, 2 k-points, cell with vacuum) on 16 vCPUs, summing to 8.3 min.", "Together these used 16 vCPU-hours.", "These runs were for 6 cuts of its faces together."]}}